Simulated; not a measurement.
{"formula": "Na3Mg2IrO6", "space_group": "C2/m", "property": "band gap", "method": {"name": "HSE06, without phonons or spin–orbit coupling", "program": "dft", "known_error": "In our one test on a magnet of a 4d or 5d metal HSE06's gap was about 2 eV wider than the measured one, and in 44 magnetic insulators of 3d metals it missed by 0.7 eV on average."}, "notes": ["Whether the gap is direct is judged in the zone of the magnetic cell, which is twice as large as the crystal's primitive cell and folds its bands.", "HSE06 with spin–orbit coupling isn't set up here for magnets.", "Spin–orbit coupling, which is left out, may change this gap.", "The remaining notes are on the crystal's structure and ground state.", "The ground state's two gaps alone don't show whether spin–orbit coupling has inverted the bands.", "The magnetic orders were compared without spin–orbit coupling, which is strong on Ir, and can change which is lowest.", "r²SCAN can choose the wrong magnetic order, or give one to a crystal that really has none."], "caution": "Some of these results are doubtful; see the notes after them.", "structure": {"cell": {"a": 5.253, "b": 9.212, "c": 5.588, "beta": 108.35}, "sites": [["Na", "2a", 0, 0, 0], ["Na", "4g", 0, 0.3291, 0], ["Mg", "4h", 0, 0.1694, 0.5], ["Ir", "2d", 0, 0.5, 0.5], ["O", "4i", 0.2546, 0, 0.6995], ["O", "8j", 0.2281, 0.3393, 0.7052]], "relaxed_in": "r²SCAN", "starting_structure": "a calculated one from the Open Quantum Materials Database"}, "values": {"band_gap_eV": 1.57, "gap_type": "indirect, but nearly direct", "least_direct_gap_eV": 1.58, "band_gap_with_spin_orbit_eV": null}, "ground_state": {"method": "r²SCAN", "program": "dft", "energy_above_hull_meV_per_atom": 1, "band_gap_eV": 0.28, "band_gap_with_spin_orbit_eV": 0.16, "magnetic_order": "antiferromagnetic"}, "notes_on_the_results": {"notes": ["HSE06 can hold up moments and open a false gap in a compound of a 4d or 5d metal that is really a metal, as many ruthenates and molybdates are.", "The remaining notes are on the crystal's structure and ground state.", "By the formula's charges, its Ir has four 5d electrons, and in an octahedron spin–orbit coupling usually leaves such an ion with no moment (J = 0). So the real crystal may well have no moments on Ir, and no order of them. In our tests K₂OsBr₆ and Ba₂YIrO₆ kept their moments even with the coupling, though both are really non-magnetic (Warzanowski et al., doi:10.1103/PhysRevB.108.125120, 2023; and Hammerath et al., arXiv:1707.06027, 2017)."]}, "run_times": {"this_property": ["HSE06 single point with band energies (24 atoms, 30 k-points, bands at 10 k-points, spin-polarised): 47 s on 16 vCPUs (AMD EPYC)."]}}